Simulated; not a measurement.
{"formula": "LaMg5Pt2", "space_group": "Immm", "property": "relaxed structure and formation energy", "method": {"name": "r²SCAN", "program": "our DFT code", "known_error": "On alloys and other crystals with few anions or none in our tests, it missed measured formation enthalpies by 0.05 eV per atom and volumes by 1.5% on average. Its competing phases and elements may have used any of our builds. Put on one zero, their energies agreed within 0.13 meV per atom in nine of ten, but about one magnetic run in fifty ended in another state."}, "notes": ["A learned potential took the relaxation's first steps, and DFT finished it. No distortion of lower symmetry was looked for, except any that an order of spins or orbitals brings, so the crystal may be unstable against one.", "The values with spin–orbit coupling rest on a further run, with no atom moved. All the others leave it out. In our tests on six compounds, our DFT code and VASP differed by 0.01 eV per atom on average in the coupling's effect on the formation energy.", "The hull is built from a list of measured and predicted phases of these elements, in the same method. Most of those were relaxed by a learned potential and then loosely by DFT, which in a few left the potential's cell as it was.", "In our tests the cohesive energies of 22 transition metals missed by 0.4 eV per atom on average, and a compound carries its elements' errors in proportion.", "The states at the Fermi level are averaged over about 0.1 eV.", "A label such as Mg1 counts that element's sites, in the structure's order.", "The formation energy is relative to double hcp La, hcp Mg and fcc Pt.", "Our list of phases has no other structure of this formula, so none was compared."], "structure": {"cell": {"a": 4.227, "b": 8.253, "c": 9.994}, "sites": [["La", "2a", 0, 0, 0], ["Mg", "2d", 0.5, 0, 0.5], ["Mg", "8l", 0, 0.1823, 0.3348], ["Pt", "4j", 0.5, 0, 0.2325]], "relaxed_in": "r²SCAN", "before_relaxation": {"source": "a calculated one from the Alexandria database", "space_group": "Immm", "cell": {"a": 4.222, "b": 8.301, "c": 10.056}, "sites": [["La", "2a", 0, 0, 0], ["Mg", "2d", 0.5, 0, 0.5], ["Mg", "8l", 0, 0.1825, 0.3366], ["Pt", "4j", 0.5, 0, 0.2305]]}}, "values": {"formation_energy_eV_per_atom": -0.673, "energy_above_hull_meV_per_atom": 13, "cohesive_energy_eV_per_atom": 3.65, "band_gap_eV": 0.0, "states_at_fermi_level_per_eV_per_atom": 0.51, "unenhanced_sommerfeld_coefficient_mJ_per_K2_per_mol_of_atoms": 1.2, "density_g_per_cm3": 6.2, "volume_Å3_per_atom": 21.79, "magnetic_order": "none", "formation_energy_with_spin_orbit_eV_per_atom": -0.658, "band_gap_with_spin_orbit_eV": 0.0, "states_at_fermi_level_with_spin_orbit_per_eV_per_atom": 0.52, "dimensions_of_bonding": 3, "is_polar": false, "nearest_neighbours_Å": {"Mg–Pt": 2.67, "La–Pt": 3.14}, "neighbours": {"La": "4 Pt at 3.14 Å and 12 Mg (4 at 3.67 and 8 at 3.75 Å)", "Mg1": "2 Pt at 2.67 Å (180° apart) and 8 Mg at 3.08 Å", "Mg2": "3 Pt (1 at 2.71 and 2 at 2.79 Å), 6 Mg at 2.93 to 3.30 Å and 3 La (1 at 3.67 and 2 at 3.75 Å)", "Pt": "7 Mg (1 at 2.67, 2 at 2.71 and 4 at 2.79 Å) and 2 La at 3.14 Å"}, "lowest_mixture_of_other_formulas": [{"formula": "Mg3Pt", "space_group": "P6_3cm", "share_of_atoms": 0.5, "formation_energy_eV_per_atom": -0.62, "structure_is_from": "the Materials Project"}, {"formula": "LaMg2Pt", "space_group": "Cmcm", "share_of_atoms": 0.5, "formation_energy_eV_per_atom": -0.753, "structure_is_by_analogy": true}], "energy_above_that_mixture_meV_per_atom": 13}, "notes_on_the_results": {"notes": ["The relaxed crystal is itself among the listed phases, one from Alexandria.", "No lower state came from starting with parallel spins."]}, "run_times": {"relaxation_and_ground_state": ["The learned potential PET-MAD, first guess at the structure, which DFT may not use (8 atoms): 17 s on 4 vCPUs (AMD EPYC).", "Our DFT code, r²SCAN single point, 5 runs (8 atoms): from 9 s (288 k-points, light settings) to 18 s (288 k-points, spin-polarised, light settings) on 4 vCPUs (AMD EPYC), summing to 72 s.", "Our DFT code, r²SCAN relaxation (8 atoms, 288 k-points, 5 steps): 11 s on 16 vCPUs (AMD EPYC).", "Our DFT code, r²SCAN single point with band energies (8 atoms, 288 k-points, bands at 210 k-points): 9 s on 16 vCPUs (AMD EPYC).", "Our DFT code, r²SCAN single point with density of states (8 atoms, 135 k-points, 1,080-point k-mesh for the density of states): 9 s on 16 vCPUs (AMD EPYC).", "Our DFT code, r²SCAN+SOC single point with density of states (8 atoms, 135 k-points, 1,080-point k-mesh for the density of states): 21 s on 16 vCPUs (AMD EPYC).", "Together these used 19 vCPU-minutes."]}}